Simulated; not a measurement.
{"formula": "Ba3Sc4O9", "space_group": "R-3m", "property": "orbital make-up of the electronic states", "method": {"name": "r²SCAN, with Löwdin's projections of the states", "program": "our DFT code", "known_error": "In our tests on 61 crystals, our DFT code and VASP agreed within 0.05 eV on a centre and 1 point on a share nine times in ten, but another choice of orbitals often changes a share by 10 to 60% of itself, and typically moves a centre by 0.1 eV, or by 0.3 for an early metal's d and 0.7 for a metal's p."}, "notes": ["Our DFT code projects the states on free atoms' orbitals, made orthogonal by Löwdin's method, and our own script averages over energy, so counts and shares are approximate.", "A shell's centre is the mean energy of the middle 80% of its filled states, over all its element's atoms, and its marks are the means around their 10% and 90% points. Its count includes its share of the bonds, so a formally empty shell has one too.", "What a shell has below the lowest energy that is counted, as in the 2s bands of N, O and F, is left out, so its count can be short.", "Energies are from the valence-band top, and states are counted down to −12 eV, or −17 for Ba 5p. A shell may have gaps between its marks, so its centre is a mean and needn't be a level. Weight in a distant band can pull a mark far out, and the centre too.", "The shares of the highest filled and the lowest empty state are means over any states that are degenerate with them. Those within 0.3 eV can differ, since a flatter band nearby can outweigh that state.", "The rest of the states lies in shells that aren't named, such as most elements' outer s, or in no orbital, as between the atoms. Most metals' empty p shells aren't projected on, so their neighbours' counts and shares take in part of that weight.", "The empty d shell of Ba is projected on for the shares, and not for the counts.", "The d shells of Ba and Sc are wide enough to take in part of the neighbours' states, so their weight in the filled states can be too high.", "These states are calculated without spin–orbit coupling, which would split Ba 5p.", "The remaining notes are on the crystal's structure and ground state.", "The gap in r²SCAN is typically 20 to 30% too narrow, by our tests."], "structure": {"cell": {"a": 5.789, "c": 23.818}, "sites": [["Ba", "3a", 0, 0, 0], ["Ba", "6c", 0, 0, 0.4211], ["Sc", "6c", 0, 0, 0.1578], ["Sc", "6c", 0, 0, 0.2821], ["O", "9e", 0.5, 0, 0], ["O", "18h", 0.1614, 0.8386, 0.7769]], "relaxed_in": "r²SCAN", "starting_structure": "a calculated one, made by putting other elements into a structure from the Materials Project or the Crystallography Open Database and relaxing it with the learned potential PET-OMat"}, "values": {"filled_shells": {"Ba 5p": {"electrons_per_atom": 5.9, "centre_eV": -10.9, "lower_mark_eV": -11.4, "upper_mark_eV": -10.1}, "Sc 3d": {"electrons_per_atom": 1.3, "centre_eV": -2.2, "lower_mark_eV": -3.3, "upper_mark_eV": -1.0}, "O 2p": {"electrons_per_atom": 5.1, "centre_eV": -1.63, "lower_mark_eV": -2.9, "upper_mark_eV": -0.4}}, "shares_within_0.3_eV_of_the_valence_band_top_percent": {"O 2p": 95, "Ba 5d": 2, "Sc 3d": 2, "the rest": 2}, "shares_within_0.3_eV_of_the_conduction_band_bottom_percent": {"Sc 3d": 42, "Ba 5d": 37, "O 2p": 7, "the rest": 14}, "shares_of_the_highest_filled_state_percent": {"O 2p": 99, "the rest": 1}, "shares_of_the_lowest_empty_state_percent": {"Sc 3d": 41, "Ba 5d": 39, "O 2p": 4, "the rest": 16}}, "ground_state": {"method": "r²SCAN", "program": "our DFT code", "energy_above_hull_meV_per_atom": 0, "magnetic_order": "none"}, "notes_on_the_results": {"notes": ["The highest energy at which Ba 5p holds most of the states is −10.44 eV, and the next band begins 6.80 eV above that."]}, "run_times": {"this_property": ["Our DFT code, r²SCAN single point with density of states, 2 runs (16 atoms, 5×5×5 k-mesh, 12×12×12 k-mesh for the density of states): 23 to 24 s each on 16 vCPUs.", "Of these, the runs added for the analysis of the shells used 6.1 vCPU-minutes.", "Of these, the runs added for the analysis of the band edges used 6.4 vCPU-minutes."]}}